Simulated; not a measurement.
{"formula": "Ca2Ni3Zn", "space_group": "P6_3/mmc", "property": "orbital make-up of the electronic states", "method": {"name": "r²SCAN, with Löwdin's projections of the states", "program": "our DFT code", "known_error": "In our tests on 61 crystals, our DFT code and VASP agreed within 0.05 eV on a centre and 1 point on a share nine times in ten, but another choice of orbitals often changes a share by 10 to 60% of itself, and typically moves a centre by 0.1 eV, or by 0.3 for an early metal's d and 0.7 for a metal's p."}, "notes": ["Our DFT code projects the states on free atoms' orbitals, made orthogonal by Löwdin's method, and our own script averages over energy, so counts and shares are approximate.", "A shell's centre is the mean energy of the middle 80% of its filled states, over all its element's atoms, and its marks are the means around their 10% and 90% points. Its count includes its share of the bonds, so a formally empty shell has one too.", "In our tests against measurement (in arXiv:1505.05245 and arXiv:2007.11150), r²SCAN put the d states of Zn and Cd 1.6 to 3.2 eV too high.", "Energies are from the Fermi level, and states are counted down to −12 eV, or −17 for Zn 3d. A shell may have gaps between its marks, so its centre is a mean and needn't be a level. Weight in a distant band can pull a mark far out, and the centre too.", "Densities of states are of both spins, and are converged to about 5%, except beside narrow peaks and in dips. Those at the Fermi level are averaged over about 0.1 eV, so beside a steep edge they take in its tail.", "The rest of the states lies in shells that aren't named, such as most elements' outer s, or in no orbital, as between the atoms. Most metals' empty p shells aren't projected on, so their neighbours' counts and shares take in part of that weight.", "The empty d shell of Ca is projected on for the shares, and not for the counts.", "The d shell of Ca is wide enough to take in part of the neighbours' states, so its weight at the Fermi level can be too high."], "structure": {"cell": {"a": 5.195, "c": 8.207}, "sites": [["Ca", "4f", "1/3", "2/3", 0.0646], ["Ni", "6h", 0.8341, 0.6682, 0.25], ["Zn", "2a", 0, 0, 0]], "relaxed_in": "r²SCAN", "starting_structure": "a calculated one from the Alexandria database"}, "values": {"filled_shells": {"Ni 3d": {"electrons_per_atom": 9.1, "centre_eV": -1.52, "lower_mark_eV": -2.5, "upper_mark_eV": -0.6}, "Zn 3d": {"electrons_per_atom": 10.0, "centre_eV": -7.37, "lower_mark_eV": -7.5, "upper_mark_eV": -7.3}}, "states_at_the_fermi_level_per_eV_per_atom": 0.59, "mean_states_per_eV_per_atom_in_ranges_from_the_fermi_level": {"−1.5 to 0 eV": 1.67, "−0.3 to 0 eV": 0.78, "0 to 0.3 eV": 0.51, "0 to 1.5 eV": 0.54}, "shares_at_the_fermi_level_percent": {"Ni 3d": 48, "Ca 3d": 23, "the rest": 29}, "states_at_the_fermi_level_per_eV_per_atom_of_its_element": {"Ca 3d": 0.4, "Ni 3d": 0.57, "Zn 3d": 0.01}}, "ground_state": {"method": "r²SCAN", "program": "our DFT code", "energy_above_hull_meV_per_atom": 29, "magnetic_order": "none"}, "notes_on_the_results": {"notes": ["Within 1.5 eV of the Fermi level the density of states, per eV and atom and averaged over about 0.1 eV, is highest (3.15) at the lower end of that range. Within 1.5 eV of the Fermi level it is lowest (0.42) at +0.80 eV."]}, "run_times": {"this_property": ["Our DFT code, r²SCAN single point with density of states, 2 runs (12 atoms, 320 k-points, 1,800-point k-mesh for the density of states): 18 to 19 s each on 16 vCPUs (AMD EPYC).", "Of these, the runs added for the analysis of the shells (methods run: r²SCAN) used 4.8 vCPU-minutes.", "Of these, the runs added for the analysis of the Fermi level (methods run: r²SCAN) used 5.1 vCPU-minutes.", "A calculation may also rest on runs that weren't added for it."]}}